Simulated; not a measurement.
{"formula": "BaNi2Si2", "space_group": "Cmcm", "property": "vacancy", "of": {"defect": "Ba vacancy", "charge": 0}, "method": {"name": "r²SCAN supercell, relaxed in a fixed cell", "program": "dft", "known_error": "In 25 pure metals the vacancy's energy was 0.3 eV from the measured one on average and up to 1.1 eV off; no alloy or metallic compound was checked, and of magnetic compounds only two oxides, whose O vacancies were 0.3 and 0.9 eV too high."}, "notes": ["It is in a supercell of 60 atoms that repeats every 10.0 Å.", "In the compound the chemical potential of Ba is at most its element's, and wherever it is lower, the vacancy costs less by as much."], "values": {"formation_energy_with_its_atom_put_in_its_element_eV": 3.56, "the_same_with_no_atom_moved_eV": 3.73, "element_as": "bcc Ba (space group Im-3m)", "change_of_net_moment_muB": 0.0}, "structure": {"cell": {"a": 6.45, "b": 5.326, "c": 11.484}, "sites": [["Ba", "4c", 0, 0.2029, 0.25], ["Ni", "8e", 0.204, 0, 0], ["Si", "8f", 0, 0.3113, 0.565]], "relaxed_in": "r²SCAN", "starting_structure": "a measured one from the Crystallography Open Database"}, "ground_state": {"method": "r²SCAN", "program": "dft", "energy_above_hull_meV_per_atom": 0, "magnetic_order": "none"}, "notes_on_the_results": {"notes": ["Relaxing moves the nearest atoms: 8 Ni by 0.01 Å outwards on average; 10 Si by between 0.04 Å inwards and 0.07 Å outwards.", "A learned potential (PET-OMat) gave DFT its first guess, and found no other low minimum by pushing the atoms around this vacancy."]}, "run_times": {"this_property": ["The learned potential PET-OMat, relaxations of a supercell with a vacancy (59 atoms, 1 defect position): 30 s on 16 vCPUs (AMD EPYC).", "r²SCAN relaxation in a fixed cell, 2 runs (18 k-points, 4 steps): 60 s (60 atoms) and 71 s (59 atoms) on 16 vCPUs (AMD EPYC).", "r²SCAN single point, 5 runs: from 38 s (10 atoms, 720 k-points) to 3.2 min (59 atoms, 120 k-points) on 16 vCPUs (AMD EPYC), summing to 7.6 min.", "r²SCAN single point (10 atoms, 108 k-points): 25 s on 4 vCPUs (AMD EPYC).", "Together these used 2.8 vCPU-hours.", "Its runs, timed or not, include those on the perfect crystal, but not any shared ones behind its element's energy."]}}